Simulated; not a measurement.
{"formula": "MnGaAlSe4", "space_group": "I-4", "property": "piezoelectric response", "method": {"name": "r²SCAN+rVV10, from the Berry phases and stresses of strained cells, the Born charges and the vibrations at Γ, at 0 K, with those charges from Berry phases, and with the electronic permittivity in HSE06, in its magnetic order and averaged over that order's domains", "program": "dft", "known_error": "In our tests of r²SCAN on three crystals like wurtzite, d₃₃ was 2 to 20% from the measured one, and a soft crystal's coefficients, or those whose electrons' and atoms' parts largely cancel, can be much further off; none of those tests was on a magnet."}, "notes": ["Perturbation theory here doesn't take r²SCAN with spin, so the electronic permittivity, on which k² and g rest in part, is HSE06's. In our tests HSE06's electronic permittivity was 5% below the measured one in MnO, and 7 to 25% below PBEsol+U's in four oxides.", "The coefficients are the independent ones of one structural domain, in Voigt's notation, with x along a and y in the plane of a and b. e is for a held strain, and d for a free crystal. Both change sign in the inverted crystal.", "The remaining notes are on the crystal's structure and ground state.", "Without a U, the gap in r²SCAN+rVV10 of a compound with moments on an open d shell can be several times too narrow.", "r²SCAN+rVV10 can choose the wrong magnetic order, or give one to a crystal that really has none."], "caution": "Some of these results are doubtful; see the notes after them.", "structure": {"cell": {"a": 5.668, "c": 10.735}, "sites": [["Mn", "2a", 0, 0, 0], ["Ga", "2b", 0, 0, 0.5], ["Al", "2c", 0, 0.5, 0.25], ["Se", "8g", 0.2343, 0.2471, 0.6352]], "relaxed_in": "r²SCAN+rVV10", "starting_structure": "a calculated one from the Open Quantum Materials Database"}, "values": {"largest_longitudinal_e_C_per_m2": 0.12, "largest_longitudinal_d_pC_per_N": 2.1, "largest_shear_d_pC_per_N": 6.1, "size_of_hydrostatic_d_pC_per_N": 0.0, "largest_longitudinal_g_mV_m_per_N": 27.9, "largest_thickness_coupling_k2_percent": 0.2, "largest_shear_thickness_coupling_k2_percent": 0.6, "largest_clamped_film_e31f_C_per_m2": 0.15, "largest_harvesting_figure_GPa": 0.31, "e_C_per_m2": {"e14": 0.08, "e15": -0.01, "e31": -0.03, "e36": 0.15}, "d_pC_per_N": {"d14": 2.4, "d15": -0.3, "d31": -1.1, "d36": 5.7}, "elastic_constants_GPa": {"C11": 59.6, "C12": 28.0, "C13": 35.6, "C33": 60.1, "C44": 33.1, "C66": 27.2, "C16": 1.5}}, "ground_state": {"method": "r²SCAN+rVV10", "program": "dft", "energy_above_hull_meV_per_atom": 0, "magnetic_order": "antiferromagnetic"}, "notes_on_the_results": {"notes": ["The longitudinal e is largest in size along (x, y, z) = (0.54, 0.61, 0.58), at +0.12 C/m². Of that, −0.63 comes from the electrons with the atoms held, and +0.75 from the atoms' shifts.", "A plate's most nearly longitudinal thickness vibration has a coupling k² of up to 0.2%, with the plate's normal along (x, y, z) = (0.53, 0.63, 0.56). Along it, the static permittivity with the cell held is 8.4, and the stiffness against stretching is 83 GPa. A shear thickness vibration's k² is up to 0.6%, with the normal along (x, y, z) = (−0.07, 0.72, 0.69). Its motion is along (x, y, z) = (1.00, 0.06, 0.07), with an e of 0.12 C/m² in size and a stiffness at zero field of 29.6 GPa. The static permittivity along that normal is 8.5.", "In a film that its substrate holds in the plane, the transverse coefficient e₃₁,f, which is the charge on its faces for a stretch in the plane, is up to 0.15 C/m² in size, with the film's normal along c. With that normal, e₃₁,f is −0.15 C/m² for a stretch along (x, y, z) = (0.76, −0.65, 0.00), against +0.15 for one across that. Of the −0.15, +0.53 comes from the electrons with the atoms held, and −0.68 from the atoms' shifts. The harvesting figure e₃₁,f²/ε is up to 0.31 GPa, with the normal along c, where the film's relative permittivity is 8.6.", "In size, the largest longitudinal d is 2.1 pC/N, along (x, y, z) = (0.50, 0.64, 0.58). The largest voltage coefficient g of a plate with electrodes on its faces, which is d over the free crystal's permittivity, both along its normal, is 27.9 mV m/N, along (x, y, z) = (0.50, 0.65, 0.57). The largest shear coefficient of any cut is 6.1 pC/N in size, with the field along c, and the shear in the plane normal to the field. The crystal isn't polar, so an equal pressure on all sides gives no polarisation.", "The electrons' and the atoms' parts largely cancel, so e and the figures that follow from it are rough.", "For comparison, the crystal was relaxed again and calculated wholly in PBEsol, with a U of 3.9 eV on Mn, without dispersion forces. Its volume there is 0.3% larger. Its gap on the k-mesh is then 1.99 eV. That gives a largest longitudinal e of 0.12 C/m² and d of 2.3 pC/N. That relaxation, and any run in PBEsol with phonons or Berry phases, count in this record's times, but not in its values."]}, "run_times": {"this_property": ["r²SCAN+rVV10 finite-difference Γ-point phonons with their ground state (14 atoms, 60 k-points, spin-polarised): 9.4 min on 16 vCPUs (AMD EPYC).", "r²SCAN+rVV10 single point with Berry-phase polarisation, 56 runs (14 atoms, spin-polarised): from 18 s to 35 s (both of those: 75 k-points) on 16 vCPUs (AMD EPYC), summing to 25 min.", "HSE06 single point (14 atoms, 18 k-points, spin-polarised): 42 s on 16 vCPUs (AMD EPYC).", "HSE06 DFPT permittivity and Born charges with their ground state (14 atoms, 18 k-points, further k-points of its own for the field's response, spin-polarised): 17 min on 32 vCPUs (AMD EPYC).", "PBEsol+U single point (14 atoms, 32 k-points, spin-polarised): 20 s on 4 vCPUs (AMD EPYC).", "PBEsol+U single point (14 atoms, 126 k-points, spin-polarised): 21 s on 16 vCPUs (Intel Xeon).", "PBEsol+U relaxation (14 atoms, 32 k-points, spin-polarised, 5 steps): 17 s on 16 vCPUs (AMD EPYC).", "PBEsol+U single point with band energies, 3 runs (14 atoms, 126 k-points, spin-polarised): from 23 s (bands at 15 k-points) to 48 s (bands at 115 k-points) on 16 vCPUs (AMD EPYC), summing to 1.7 min.", "PBEsol+U DFPT Γ-point phonons, permittivity and Born charges with their ground state (14 atoms, 60 k-points, further k-points of its own for the field's response, spin-polarised): 2.7 min on 16 vCPUs (AMD EPYC).", "PBEsol+U single point with Berry-phase polarisation, 13 runs (14 atoms, 120 k-points, spin-polarised): 21 to 36 s each on 16 vCPUs (AMD EPYC), summing to 5.7 min.", "Together these used 21 vCPU-hours."]}}